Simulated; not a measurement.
{"formula": "U2N3", "space_group": "Ia-3", "property": "magnetic ground state among collinear orders", "method": {"name": "r²SCAN", "program": "dft", "known_error": "On compounds of Ce, Yb and the actinides in our tests, it told rightly whether a magnet has a net moment or is an antiferromagnet in 29 of 41, and gave moments to 30 of 43 that have no magnetic order. Its competing phases and elements may have used any of our builds. Put on one zero, their energies agreed within 0.13 meV per atom in nine of ten, but about one magnetic run in fifty ended in another state."}, "notes": ["The moments are spins alone, and a site's is that within a sphere whose radius is about 0.4 of its atom's shortest bond.", "A label such as U1 counts that element's sites, in the structure's order.", "The values with spin–orbit coupling rest on a further run, with no atom moved and the spins started along c. All the others leave it out. A small change in an actinide's spin doesn't show that the coupling matters little.", "The polarisation is averaged over about 0.1 eV.", "A partly filled 5f shell has several states in r²SCAN, and a calculation can end in one that is up to 0.1 eV per atom above the lowest, with another gap and another ranking of the magnetic orders. In our tests, r²SCAN's volumes for metals with moments on uranium ran from 4% too small to 7% too large. In our tests against measurement, r²SCAN bound U₂N₃ too strongly, by 0.12 to 0.15 eV per atom, though it had UN's formation energy right.", "The moments on uranium are the spins alone, without the orbital moment, which opposes the spin and is usually as large or larger. The real moments on uranium, and their order, may be quite different, and in many such metals they vanish.", "r²SCAN can give a metal moments that are too large, or that the real one lacks, and can choose the wrong order."], "caution": "Some of these results are doubtful; see the notes after them.", "structure": {"cell": {"a": 10.723}, "sites": [["U", "8a", 0, 0, 0], ["U", "24d", 0.2722, 0, 0.25], ["N", "48e", 0.1026, 0.1337, 0.6302]], "relaxed_in": "r²SCAN", "starting_structure": "a measured one from the Crystallography Open Database"}, "values": {"magnetic_order": "ferromagnetic", "kind_of_order_is_decided_in_this_method": true, "net_moment_μB_per_formula_unit": 3.0, "magnetisation_T": 0.45, "site_moments_μB": {"U1": 1.11, "U2": 1.27, "N": -0.1}, "spin_polarisation_at_fermi_level_percent": 100, "whole_band_gap_of_the_insulating_spin_eV": 2.39, "with_spin_orbit": {"sizes_of_spin_moments_μB": {"U": {"from": 1.02, "to": 1.15}}, "net_spin_moment_μB_per_formula_unit": 2.75}, "without_it_on_the_same_k_points": {"sizes_of_spin_moments_μB": {"U": {"from": 1.11, "to": 1.27}}, "net_spin_moment_μB_per_formula_unit": 3.0}, "list_of_orders": [{"order": "parallel spins", "energy_meV_per_magnetic_atom": 0}, {"order": "spins opposed in 1/4 of the U1–U2 pairs at 3.63 Å and 1/4 of the U2–U2 pairs at 3.63 Å", "energy_meV_per_magnetic_atom": 14.9}, {"order": "spins opposed in all of the U1–U2 pairs at 3.63 Å and none of the U2–U2 pairs at 3.63 Å", "energy_meV_per_magnetic_atom": 31}]}, "measured": ["The measured magnetic order is antiferromagnetic, with k = (0, 0, 1), by resonant x-ray scattering, on an epitaxial film, at low temperature (quoted by Springell et al., arXiv:2307.01018, 2023).", "A real order can be non-collinear, or repeat over a longer distance than any of the few arrangements that are calculated."], "ground_state": {"method": "r²SCAN", "program": "dft", "energy_above_hull_meV_per_atom": 0}, "notes_on_the_results": {"notes": ["By their coarse meshes of k-points, the list's energies can be several meV off.", "This is the lowest state found from 12 collinear starts. The list's distances and energies, per U, are from rougher runs with fewer k-points, on the structure relaxed from parallel spins. With the two compared states relaxed and with the full k-points, the best other state lies 7.5 meV per U higher. The best other state turns over less often than the simplest orders do, as with two layers up and two down, or unevenly, as with one spin in four. Against parallel spins, the lowest of the simplest lies at +31 meV per U in the rougher runs. The list leaves out further states, from +31 up.", "It is a half-metal, with its gap in the minority spin. DFT can miss strong correlation in the 5f bands of uranium, so the real states at the Fermi level may be quite different."]}}